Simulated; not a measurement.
{"formula": "SrCaMnWO6", "space_group": "F-43m", "property": "electric field gradients and quadrupole couplings", "method": {"name": "r²SCAN+U (U = 1.7 eV on Mn and 3 eV on W)", "program": "dft", "known_error": "In our tests on 74 crystals, none a known magnet or with a U, 83 quadrupole couplings lay typically 10% from the measured ones, but small ones can be far off, and in four salts with nearly degenerate d orbitals Fe's Mössbauer splittings were mostly 1.6 to 3 times too large."}, "notes": ["The gradients are for atoms at rest. Vzz is the tensor's principal value of largest size. A coupling is the size of eQVzz/h, for the isotope's tabulated quadrupole moment Q (Stone, IAEA, INDC(NDS)-0833, 2021).", "Spin–orbit coupling is left out, which can move the gradients at and beside W. In our tests it moved some heavy elements' by next to nothing, and Bi's in Bi₂Se₃ by over half.", "We haven't compared a gradient at W with measurement, so the known error doesn't cover it.", "The gradients are those of the magnetic state, whose order, uneven filling of the orbitals or slight distortion can give a site a gradient or an asymmetry that the structure's symmetry forbids. Where it makes a site's atoms differ, the largest is given. An NQR line leaves out the hyperfine field of that order, which would split it.", "The remaining notes are on the crystal's structure and ground state.", "In our tests on oxides of divalent Mn or Ni, the gap in r²SCAN with a U was mostly too narrow, by up to 1.8 eV.", "r²SCAN+U can choose the wrong magnetic order, or give one to a crystal that really has none."], "values": {"sites": {"Sr": {"Vzz_1e21_V_per_m2": 0.0}, "Ca": {"Vzz_1e21_V_per_m2": 0.0}, "Mn": {"Vzz_1e21_V_per_m2": -0.017, "asymmetry": 0.0, "isotope": "55Mn", "quadrupole_coupling_size_MHz": 0.137, "highest_NQR_line_MHz": 0.041}, "W": {"Vzz_1e21_V_per_m2": -0.047, "asymmetry": 0.0}, "O": {"Vzz_1e21_V_per_m2": -0.82, "asymmetry": 0.62, "Vzz_axis": "along ⟨110⟩", "isotope": "17O", "quadrupole_coupling_size_MHz": 0.51, "highest_NQR_line_MHz": 0.144}}}, "structure": {"cell": {"a": 8.003}, "sites": [["Sr", "4a", 0, 0, 0], ["Ca", "4b", 0.5, 0.5, 0.5], ["Mn", "4c", 0.25, 0.25, 0.25], ["W", "4d", 0.75, 0.75, 0.75], ["O", "24g", 0.5117, 0.25, 0.25]], "relaxed_in": "r²SCAN+U (U = 1.7 eV on Mn and 3 eV on W)", "starting_structure": "a calculated one from the Materials Project"}, "ground_state": {"method": "r²SCAN+U", "program": "dft", "energy_above_hull_meV_per_atom": 95, "magnetic_order": "antiferromagnetic"}, "notes_on_the_results": {"notes": ["By Löwdin's projections, O's p orbital along the axis of Vzz holds 1.69 electrons, and the two across it 1.67 each on average. These counts move charge from anions to cations, so they compare only between sites with like neighbours, and to about 0.03 electron. In our tests an imbalance of under 0.2 electron followed the gradient poorly."]}, "run_times": {"this_property": ["r²SCAN+U single point with electric field gradients (20 atoms, 256 k-points, spin-polarised): 31 s on 16 vCPUs (AMD EPYC).", "r²SCAN+U single point (20 atoms, 256 k-points, spin-polarised): 38 s on 16 vCPUs (AMD EPYC).", "Together these used 18 vCPU-minutes."]}}